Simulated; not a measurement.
{"property": "hyperfine couplings of a paramagnetic defect, as ESR and ENDOR would see them", "host": "wurtzite GaN", "formula": "GaN", "defect": "Co on a site of Ga", "symbol": "Co_Ga", "charge": 1, "spin_S": "5/2", "method": "Every coupling is calculated by DFT, and not measured, in the plane-wave PAW program VASP 6.6.1 (a patched build), with the tensors as in Szász, Hornos, Marsman and Gali (Phys. Rev. B 88, 075202). Each is under its method's name: the screened hybrid HSE06; DD-PBE0, an unscreened hybrid with a share of 1/ε∞ = 0.184 of exact exchange (with ε∞ from r²SCAN in our DFT code); the meta-GGA r²SCAN; or the GGA PBEsol. With less exact exchange a trapped carrier tends to spread further. The cell has 156 sites, on r²SCAN's lattice from our DFT code, with the Γ point alone, a cutoff of 405 eV and the PAW files Co_pv, Ga_d_GW and N. The starting structure and the spin came from an earlier search over sites, shapes and spins, in r²SCAN and HSE06 in our DFT code. HSE06 relaxed it at that spin, aiming at forces under 0.05 eV/Å. Each method was then made self-consistent at that one structure and spin, from HSE06's orbitals. To show the one k-point's error, which is probably smaller in the hybrids, PBEsol was also run on a 2×2×2 Monkhorst–Pack mesh. The contact term includes VASP's perturbative term for the core's polarisation at Co and N, which VASP finds with a GGA's potential in every method. It leaves out the frozen core's polarisation at Ga. No zero-field splitting is given, since this method can't give one for spins on heavier atoms or on separate anions. The calculation is scalar-relativistic, with no spin–orbit coupling, and so has no g shift and no orbital term. It has no vibrations either. Nuclear spins, moments and abundances are from EasySpin's table, after Stone (IAEA INDC(NDS)-0658 and 0650).", "lab_check": "For transition-metal guests' own nuclei, the method missed its check against 28 measured couplings: HSE06's median error in a coupling's size was 39%, with 8 within 30%. DD-PBE0's was 39%, r²SCAN's 51% and PBEsol's 48%. Even the 16 d³ and d⁵ ions of V to Fe, which have little orbital moment, were all too small in size in HSE06, by 30 to 57%. The 5 d⁷ and d⁸ ions of Co, Ni and Cu, whose orbital term is left out, were all too large, by 15 to 216%. For nuclei other than transition-metal guests' own, the method passed its check against 73 measured couplings of 45 centres: HSE06's median error in a coupling's size was 7%, with 65 within 30%. DD-PBE0's was 7%, r²SCAN's 10% and PBEsol's 19%. HSE06's median error in 16 measured quadrupole couplings' sizes was 8%, and 58 of 71 centres had the point group of their source's model. Signs weren't checked, and many of the measured values were read from abstracts or from others' tables. Another 8 measured centres have no finished calculation.", "known_error": "In tests in HSE06 on a few centres, the largest coupling of the atom with the most spin changed by up to 7% in a cell twice as large (5 centres, in SiC, AlN, Si₃N₄ and HfO₂), by up to 3% with a higher cutoff and finer grids (9 centres), and by under 1% when relaxed further (10). In the first two of those tests, weaker couplings changed by up to 11% and 6%. All of those were at the Γ point. For five more centres in smaller cells of InGaZnO₄, In₂O₃ and ZnO, three of them at a mean-value point, the higher cutoff and finer grids changed none by over 4%. In narrower gaps the spin reaches further, and the errors are larger: for Se⁺ in Si, in PBEsol, 512 sites on a mesh changed the nearest Si's coupling by about 20%, and a weaker one by over a factor of two. Each PAW file was tested on a few small radicals or free ions, against all-electron X2C in PySCF in the same functional, with the coupling's operator by our own code. Each isotope below has VASP's error in a for the worst test with s-like spin, and for the worst with pure p or d spin, whose a comes from polarisation alone, where there was such a test. Those errors are percentages of the all-electron HSE06 value, and a positive one lies on the side away from zero. With p or d spin, much of r²SCAN's and PBEsol's difference from HSE06 in a is this error in the core's treatment, so b and the atoms' spins compare the functionals more fairly. The field gradients weren't tested in that way. Quadrupole couplings of B, Zn, Ga, Ge and In may be somewhat off. Searching 47 defects again, with three times the random moves, found a state that was over 0.1 eV lower at 5 of their 154 stable charges (3%), all in oxides.", "definitions": "Couplings are for H = S·A·I, with the state's whole spin S, and include the sign of the isotope's magnetic moment. The isotropic part a is the contact term. The axial part b is half of the dipolar principal value of largest size, so an axial tensor has a + 2b along its axis and a − b across it. At g = 2, 28.0 MHz splits a line by 1 mT. Vzz is the electric field gradient's principal value of largest size, and η is |Vxx − Vyy|/|Vzz|. In the methods other than HSE06, b and Vzz are from the principal values whose axes lie nearest to HSE06's. An atom's spin is the net spin, in electrons, of all the space that is nearer to it than to any other atom, so a vacancy's is shared among its neighbours. The parts by angular momentum are those within its PAW sphere, which misses much of a diffuse orbital and can take in some of a neighbour's. Places are in Å from the defect's middle. They and the axes are in the Cartesian frame of the primitive cell below. A small v is a vacancy.", "notes": ["Another state, with S = 3/2, was relaxed too, and in HSE06 lies 0.11 eV above this one.", "Spin lies in the d shell of Co. Except in high-spin d⁵ and octahedral d³, the missing orbital term can change its couplings by up to a factor of three, or even their sign."], "structure_in_HSE06": {"in_words": "One Co lies on a 4-fold site of Ga, with 4 N at 1.90 to 1.91 Å.", "atoms_as_element_x_y_z_spin": ["Co 0.00 0.00 0.00 3.16", "N 0.00 0.00 1.90 0.36", "N -1.56 -0.90 -0.63 0.36", "N 1.56 -0.90 -0.63 0.36", "N 0.00 1.80 -0.63 0.36"]}, "spin_on_all_atoms_by_element": {"HSE06": {"Co": 3.15, "Ga": 0.11, "N": 1.73}, "DD-PBE0": {"Co": 3.1, "Ga": 0.14, "N": 1.76}, "r²SCAN": {"Co": 3.04, "Ga": 0.14, "N": 1.82}, "PBEsol": {"Co": 2.89, "Ga": 0.22, "N": 1.89}, "PBEsol on the mesh": {"Co": 2.89, "Ga": 0.23, "N": 1.89}}, "isotopes": {"⁵⁹Co": {"I": "7/2", "γ/2π_MHz/T": 10.077, "Q_barn": 0.42, "natural_abundance_percent": 100.0, "tests_on_radicals": {"with pure d spin": {"all_electron_a_in_HSE06_MHz": -307, "VASP's_error_percent": {"HSE06": 6, "r²SCAN": 34, "PBEsol": 7}}}}, "¹⁴N": {"I": "1", "γ/2π_MHz/T": 3.078, "Q_barn": 0.02044, "natural_abundance_percent": 99.632, "tests_on_radicals": {"with s-like spin": {"all_electron_a_in_HSE06_MHz": 127, "VASP's_error_percent": {"HSE06": 2, "r²SCAN": 13, "PBEsol": 5}}, "with pure p spin": {"all_electron_a_in_HSE06_MHz": 26.2, "VASP's_error_percent": {"HSE06": 6, "r²SCAN": 67, "PBEsol": 22}}, "VASP's_error_in_b_in_HSE06_percent": 3}}, "⁶⁹Ga": {"I": "3/2", "γ/2π_MHz/T": 10.248, "Q_barn": 0.171, "natural_abundance_percent": 60.108, "tests_on_radicals": {"with s-like spin": {"all_electron_a_in_HSE06_MHz": 1783, "VASP's_error_percent": {"HSE06": -1, "r²SCAN": -3, "PBEsol": 0}}, "with pure p spin": {"all_electron_a_in_HSE06_MHz": -310, "VASP's_error_percent": {"HSE06": 22, "r²SCAN": 31, "PBEsol": 5}}, "VASP's_error_in_b_in_HSE06_percent": -2}}}, "about_the_shells": "No symmetry was imposed on the runs. The approximate point group has those of the crystal's operations that keep the nearby atoms within 0.07 Å (0.2 Å in a flexible network, if its bonds match), and the main spins and their couplings within 15%, in HSE06 or on a mesh if one was run. Spins and tensors are averaged over it, since the supercell and its k-point often have less symmetry than the defect. Where they split like nuclei by more than that, the group found is too low. A shell is the nuclei of one element that lie about as far from the defect's middle and whose principal values match within about 5% of the largest, by symmetry or by chance. Its values are their mean, and its place, neighbours and axis are those of one of them. Only the defect's own atoms, those with the most spin and the most strongly coupled are given, and none that lies nearly as close to the defect's image in the next cell. The values are for one frozen structure, whose spin can be gathered on fewer atoms than ESR finds. A real centre that hops or tunnels between like distortions shows their average, and one on another of the host's sites may differ.", "approximate_point_group": "C3v", "shells": [{"nucleus": "⁵⁹Co", "count": 1, "role": "the defect's own and the one with the most spin in HSE06", "place_Å": "0.00 0.00 0.00", "neighbours": "4 N at 1.90 to 1.91 Å", "spin_on_each_atom": {"HSE06": 3.155, "DD-PBE0": 3.101, "r²SCAN": 3.036, "PBEsol": 2.89, "PBEsol on the mesh": 2.886}, "spin_in_its_sphere_in_HSE06": {"s": -0.009, "p": 0.131, "d": 3.006}, "isotropic_a_MHz": {"HSE06": -142, "DD-PBE0": -129, "r²SCAN": -105, "PBEsol": -87.6, "PBEsol on the mesh": -87.1}, "core's_part_of_a_in_HSE06_MHz": -155, "axial_b_MHz": {"HSE06": 0.91, "DD-PBE0": 0.81, "r²SCAN": 0.67, "PBEsol": 0.79, "PBEsol on the mesh": 0.67}, "principal_values_in_HSE06_MHz": [-142, -142, -140], "axis_of_b_in_HSE06": "0.00 0.00 1.00", "quadrupole_coupling_eQVzz/h_MHz": {"HSE06": 4.92, "DD-PBE0": 4.3, "r²SCAN": 3.84, "PBEsol": 3.98, "PBEsol on the mesh": 3.48}, "η_in_HSE06": 0.0}, {"nucleus": "¹⁴N", "count": 1, "place_Å": "0.00 0.00 1.90", "from_the_nearest_atom_with_the_most_spin_Å": 1.9, "neighbours": "1 Co at 1.90 Å and 3 Ga at 1.99 Å", "spin_on_each_atom": {"HSE06": 0.363, "DD-PBE0": 0.364, "r²SCAN": 0.362, "PBEsol": 0.356, "PBEsol on the mesh": 0.354}, "spin_in_its_sphere_in_HSE06": {"s": 0.017, "p": 0.249}, "isotropic_a_MHz": {"HSE06": 7.57, "DD-PBE0": 7.16, "r²SCAN": 9.27, "PBEsol": 6.33, "PBEsol on the mesh": 6.43}, "core's_part_of_a_in_HSE06_MHz": -3.76, "axial_b_MHz": {"HSE06": 1.78, "DD-PBE0": 1.61, "r²SCAN": 1.43, "PBEsol": 1.13, "PBEsol on the mesh": 1.13}, "principal_values_in_HSE06_MHz": [11.1, 5.79, 5.79], "axis_of_b_in_HSE06": "0.00 0.00 1.00", "quadrupole_coupling_eQVzz/h_MHz": {"HSE06": 0.24, "DD-PBE0": 0.07, "r²SCAN": -0.16, "PBEsol": -0.38, "PBEsol on the mesh": -0.39}, "η_in_HSE06": 0.0}, {"nucleus": "¹⁴N", "count": 3, "place_Å": "1.56 -0.90 -0.63", "from_the_nearest_atom_with_the_most_spin_Å": 1.91, "neighbours": "1 Co at 1.91 Å and 3 Ga at 1.98 to 1.99 Å", "spin_on_each_atom": {"HSE06": 0.361, "DD-PBE0": 0.359, "r²SCAN": 0.354, "PBEsol": 0.345, "PBEsol on the mesh": 0.339}, "spin_in_its_sphere_in_HSE06": {"s": 0.016, "p": 0.248}, "isotropic_a_MHz": {"HSE06": 7.06, "DD-PBE0": 6.64, "r²SCAN": 8.7, "PBEsol": 5.74, "PBEsol on the mesh": 5.85}, "core's_part_of_a_in_HSE06_MHz": -3.76, "axial_b_MHz": {"HSE06": 2.01, "DD-PBE0": 1.83, "r²SCAN": 1.62, "PBEsol": 1.3, "PBEsol on the mesh": 1.31}, "principal_values_in_HSE06_MHz": [11.1, 5.17, 4.94], "axis_of_b_in_HSE06": "0.82 -0.47 -0.32", "quadrupole_coupling_eQVzz/h_MHz": {"HSE06": 0.36, "DD-PBE0": 0.18, "r²SCAN": -0.08, "PBEsol": -0.3, "PBEsol on the mesh": -0.29}, "η_in_HSE06": 0.08}, {"nucleus": "⁶⁹Ga", "count": 3, "place_Å": "1.61 -0.93 2.59", "from_the_nearest_atom_with_the_most_spin_Å": 3.19, "neighbours": "4 N at 1.93 to 1.99 Å", "spin_on_each_atom": {"HSE06": 0.01, "DD-PBE0": 0.011, "r²SCAN": 0.011, "PBEsol": 0.016, "PBEsol on the mesh": 0.017}, "spin_in_its_sphere_in_HSE06": {"s": -0.001, "p": 0.007, "d": 0.006}, "isotropic_a_MHz": {"HSE06": -5.75, "DD-PBE0": -5.3, "r²SCAN": -5.67, "PBEsol": -1.53, "PBEsol on the mesh": -0.83}, "axial_b_MHz": {"HSE06": 1.65, "DD-PBE0": 1.79, "r²SCAN": 1.79, "PBEsol": 2.05, "PBEsol on the mesh": 2.02}, "principal_values_in_HSE06_MHz": [-7.71, -7.09, -2.44], "axis_of_b_in_HSE06": "0.82 -0.47 0.33", "quadrupole_coupling_eQVzz/h_MHz": {"HSE06": 14.9, "DD-PBE0": 14.9, "r²SCAN": 14.2, "PBEsol": 14.0, "PBEsol on the mesh": 13.8}, "η_in_HSE06": 0.25}, {"nucleus": "⁶⁹Ga", "count": 6, "place_Å": "3.20 0.02 0.01", "from_the_nearest_atom_with_the_most_spin_Å": 3.2, "neighbours": "4 N at 1.93 to 1.98 Å", "spin_on_each_atom": {"HSE06": 0.009, "DD-PBE0": 0.011, "r²SCAN": 0.011, "PBEsol": 0.016, "PBEsol on the mesh": 0.016}, "spin_in_its_sphere_in_HSE06": {"p": 0.005, "d": 0.007}, "isotropic_a_MHz": {"HSE06": -3.34, "DD-PBE0": -2.55, "r²SCAN": -3.15, "PBEsol": 1.55, "PBEsol on the mesh": 2.99}, "axial_b_MHz": {"HSE06": 1.48, "DD-PBE0": 1.6, "r²SCAN": 1.6, "PBEsol": 1.84, "PBEsol on the mesh": 1.79}, "principal_values_in_HSE06_MHz": [-5.2, -4.43, -0.38], "axis_of_b_in_HSE06": "0.85 0.43 0.31", "quadrupole_coupling_eQVzz/h_MHz": {"HSE06": 13.9, "DD-PBE0": 13.8, "r²SCAN": 13.1, "PBEsol": 12.8, "PBEsol on the mesh": 12.5}, "η_in_HSE06": 0.21}, {"nucleus": "⁶⁹Ga", "count": 3, "place_Å": "1.59 -0.92 -2.62", "from_the_nearest_atom_with_the_most_spin_Å": 3.2, "neighbours": "4 N at 1.94 to 1.99 Å", "spin_on_each_atom": {"HSE06": 0.01, "DD-PBE0": 0.011, "r²SCAN": 0.011, "PBEsol": 0.016, "PBEsol on the mesh": 0.016}, "spin_in_its_sphere_in_HSE06": {"p": 0.006, "d": 0.006}, "isotropic_a_MHz": {"HSE06": -2.12, "DD-PBE0": -1.29, "r²SCAN": -1.57, "PBEsol": 2.96, "PBEsol on the mesh": 3.65}, "axial_b_MHz": {"HSE06": 1.48, "DD-PBE0": 1.61, "r²SCAN": 1.6, "PBEsol": 1.85, "PBEsol on the mesh": 1.83}, "principal_values_in_HSE06_MHz": [-3.92, -3.29, 0.84], "axis_of_b_in_HSE06": "-0.05 0.03 1.00", "quadrupole_coupling_eQVzz/h_MHz": {"HSE06": 16.9, "DD-PBE0": 16.8, "r²SCAN": 16.1, "PBEsol": 15.5, "PBEsol on the mesh": 15.4}, "η_in_HSE06": 0.02}, {"nucleus": "⁶⁹Ga", "count": 1, "place_Å": "0.00 0.00 -5.20", "from_the_nearest_atom_with_the_most_spin_Å": 5.2, "neighbours": "4 N at 1.94 to 1.96 Å", "spin_on_each_atom": {"HSE06": -0.001, "DD-PBE0": -0.001, "r²SCAN": -0.001, "PBEsol": -0.001, "PBEsol on the mesh": -0.001}, "spin_in_its_sphere_in_HSE06": {"p": -0.001}, "isotropic_a_MHz": {"HSE06": -1.6, "DD-PBE0": -1.63, "r²SCAN": -1.81, "PBEsol": -1.47, "PBEsol on the mesh": -1.43}, "axial_b_MHz": {"HSE06": 0.01, "DD-PBE0": 0.01, "r²SCAN": 0.0, "PBEsol": 0.02, "PBEsol on the mesh": 0.03}, "principal_values_in_HSE06_MHz": [-1.61, -1.61, -1.58], "quadrupole_coupling_eQVzz/h_MHz": {"HSE06": 5.65, "DD-PBE0": 5.5, "r²SCAN": 5.27, "PBEsol": 4.75, "PBEsol on the mesh": 4.75}, "η_in_HSE06": 0.0}, {"nucleus": "⁶⁹Ga", "count": 3, "place_Å": "-3.19 1.84 2.60", "from_the_nearest_atom_with_the_most_spin_Å": 4.51, "neighbours": "4 N at 1.94 to 1.95 Å", "spin_on_each_atom": {"HSE06": 0.0, "DD-PBE0": 0.0, "r²SCAN": 0.0, "PBEsol": 0.0, "PBEsol on the mesh": 0.001}, "isotropic_a_MHz": {"HSE06": -0.75, "DD-PBE0": -0.85, "r²SCAN": -1.01, "PBEsol": -0.98, "PBEsol on the mesh": -0.64}, "axial_b_MHz": {"HSE06": 0.18, "DD-PBE0": 0.17, "r²SCAN": 0.17, "PBEsol": 0.16, "PBEsol on the mesh": 0.15}, "principal_values_in_HSE06_MHz": [-0.94, -0.9, -0.4], "axis_of_b_in_HSE06": "0.70 -0.41 -0.59", "quadrupole_coupling_eQVzz/h_MHz": {"HSE06": -2.26, "DD-PBE0": -2.24, "r²SCAN": -2.19, "PBEsol": -2.07, "PBEsol on the mesh": -2.03}, "η_in_HSE06": 0.37}], "agreement_between_methods": {"about": "Each is against HSE06. The overlap is 1 − Σ|s − s′|/Σ(|s| + |s′|) over all atoms, and is 1 where their spins are the same. The counts and the mean are over the shells above that have a principal value of 5 MHz or more in HSE06, and the mean is of the changes' sizes, in the principal value whose axis lies nearest to that of HSE06's largest.", "DD-PBE0": {"overlap_of_the_atoms'_spins": 0.99, "shells_with_the_same_sign_of_a": "5 of 5", "same_strongest_shell": true, "mean_change_in_the_largest_principal_value_percent": 8}, "r²SCAN": {"overlap_of_the_atoms'_spins": 0.97, "shells_with_the_same_sign_of_a": "5 of 5", "same_strongest_shell": true, "mean_change_in_the_largest_principal_value_percent": 9}, "PBEsol": {"overlap_of_the_atoms'_spins": 0.94, "shells_with_the_same_sign_of_a": "4 of 5", "same_strongest_shell": true, "mean_change_in_the_largest_principal_value_percent": 44}}, "host_crystal": {"space_group": "P6_3mc", "primitive_cell_Å": ["3.1839 0.0000 0.0000", "-1.5920 2.7574 0.0000", "0.0000 0.0000 5.1846"], "supercell_matrix": [[3, -1, 1], [-2, -3, 2], [1, -2, -2]], "nearest_image_Å": 12.6}, "run_times": ["a rough start in PBEsol or PBEsol+U, an HSE06 relaxation, and the couplings in HSE06 and then in the three other methods, and in PBEsol on a mesh, in VASP (156 atoms): 12,498 s on 32 vCPUs (AMD EPYC).", "a rough start in PBEsol or PBEsol+U and an HSE06 relaxation of the other state, in VASP (156 atoms): 53,258 s on 32 vCPUs (AMD EPYC)."]}